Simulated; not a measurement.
{"formula": "VIr", "space_group": "Cmmm", "property": "relaxed structure and ground state", "method": {"name": "r²SCAN-L", "program": "VASP 6.6.1", "in_general": "The crystal is relaxed with density functional theory in VASP, a plane-wave PAW code, using r²SCAN-L, a meta-GGA functional that takes the density's Laplacian in place of the orbitals' kinetic energy, with spin. DFT starts from a learned potential's guess (PET-MAD or PET-OMat) where that lies near the starting structure, and from the starting structure too where the guess goes far. A few collinear magnetic orders are tried wherever a moment survives, and the relaxation keeps the starting symmetry unless such an order lowers it. All this is at 0 K, for perfectly ordered crystals, without zero-point energy, spin–orbit coupling, a Hubbard U or long-range dispersion forces. VASP gives the energies, forces and stresses, and our own optimiser moves the atoms and the cell, with the stress corrected for the finite cutoff. With moments it converges badly in VASP at these settings. In our tests on 16 small magnets a tenth of its runs failed, and only four crystals had a result after four or more hours on 16 CPUs. Four elements that it doesn't take here converged in it to energies that seem too low by over 0.1 eV per atom, and a compound could do the same.", "caveats": ["In our tests this functional took one or more elements, which it isn't run on, to energies that seem too low by over 0.1 eV per atom. A compound could do the same."]}, "values": {"volume_Å3_per_atom": 13.77, "density_g_per_cm3": 14.66, "formation_energy_eV_per_atom": -0.556, "band_gap_eV": 0.0, "magnetic_order": "none"}, "structure": {"cell": {"a": 5.791, "b": 6.754, "c": 2.817}, "sites": [["V", "4g", 0.2033, 0, 0], ["Ir", "4j", 0, 0.2836, 0.5]], "relaxed_in": "r²SCAN-L", "starting_structure": "a measured one from the Crystallography Open Database", "before_relaxation": {"space_group": "Cmmm", "cell": {"a": 5.791, "b": 6.756, "c": 2.796}, "sites": [["V", "4g", 0.22, 0, 0], ["Ir", "4j", 0, 0.28, 0.5]]}}, "measured": ["Measured at an unlisted temperature: a = 5.791 Å, b = 6.756 Å and c = 2.796 Å (Giessen and Grant, Acta Crystallographica 18, 1080, 1965; COD 2310206). The relaxed volume is 0.7% larger. In the measured cell, the relaxed fractional coordinates put every atom within 0.10 Å of its measured place."], "notes_on_the_results": {"notes": ["Relaxed VIr: space group Cmmm, 4 atoms in the primitive cell, 13.77 Å³ per atom, 14.66 g/cm³", "Neighbours: V has 3 V (1 at 2.35 and 2 at 2.82 Å) and 8 Ir (4 at 2.65 and 4 at 2.66 Å). Ir has 8 V (4 at 2.65 and 4 at 2.66 Å) and 5 Ir (2 at 2.82, 1 at 2.92 and 2 at 2.93 Å).", "Formation energy: −0.556 eV per atom, from bcc V (space group Im-3m) and fcc Ir (space group Fm-3m).", "Magnetism: no moments. No lower state came from starting with parallel or opposed spins.", "Band gap (r²SCAN-L): none, so it is a metal. The density of states at the Fermi level, averaged over about 0.1 eV, is 0.54 per eV per atom."]}, "run_times": {"this_calculation": ["VASP, r²SCAN-L single point, 11 runs (light settings): from 91 s (4 atoms, 80 k-points, spin-polarised) to 8.9 min (8 atoms, 6×6×6 k-mesh, spin-polarised) on 4 vCPUs, summing to 45 min.", "The learned potential PET-OMat, finite-difference Hessian to precondition DFT's relaxation, 2 runs (4 atoms): 7 to 12 s each on 4 vCPUs.", "VASP, r²SCAN-L relaxation, 2 runs (4 atoms, 3 steps): 2.0 min (350 k-points) and 5.4 min (1,944 k-points) on 16 vCPUs (AMD EPYC).", "VASP, r²SCAN-L single point with band energies (4 atoms, 784 k-points, bands at 347 k-points): 1.7 min on 16 vCPUs (Intel Xeon).", "Together these used 5.4 vCPU-hours."]}}